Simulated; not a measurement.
{"material": "amorphous Al₅₉Si₄₁ oxide", "family": "silicate glasses and oxynitrides", "design": {"base": "Al", "second": "Si", "second_percent": 41, "third": null, "third_percent": 0, "fourth": null, "fourth_percent": 0, "nitrogen": 0}, "nominal_atomic_percent": {"Al": 21.81, "O": 63.03, "Si": 15.16}, "method": "One cell of this glass, which learned potentials quenched from the melt and DFT then relaxed. One cell's values scatter about the glass's. Springs kept the hot anions from pairing. So fast a quench leaves more disorder than a real glass has, and the composition may really crystallise or unmix. VASP then calculated the cells in r²SCAN+rVV10 at one k-point, without spin. A cell counts as relaxed if no force is over 0.15 eV/Å. A learned potential proposes how the ions follow a strain or a field, and directions in which it slides are pinned. That can leave one cell's modulus a fifth too high. The moduli are Voigt's averages, an upper bound. Neighbours are counted within 1.32 times the cation's usual distance to its three nearest anions, and their means are over the cations. The mean bond length averages each kind of bond's median. The formation energy is from the elements' crystals and molecules, whose runs had their own cutoff and k-meshes, with no correction. The electrons' responses are plain r²SCAN's. The spectrum is of independent electrons on a finer mesh, with the empty bands raised by HSE06's shift. Tauc's line is fitted where α is 30,000 to 200,000 per cm, and no gap is given where it ends well below the cells' lowest transitions. The index is at 633 nm, from ε∞ in a finite field, with that spectrum's dispersion.", "check_against_measurements": {"summary": "Against measurements on dense films and bulk glasses of oxides and oxynitrides, this method's mean error, and its root-mean-square error in a change, were: density 1% low and 5% (45 cases); Young's modulus 18% low and 21% (29 cases); index 1% high and 3% (34 cases); dielectric constant κ 3% low and 37% (76 cases); Tauc gap 13% low and 23% (31 cases, and 1 with no value). Over amorphous materials of all sorts, they were 1% high and 2% for 50 bond lengths, and 1% high and 13% for 53 coordination numbers. No formation energy or thermal conductivity was compared.", "properties": {"density": {"bar": "met", "least_change_taken_as_resolved": "12%"}, "Young's modulus": {"bar": "missed, with an error in a change of 21% (23% among films), against a bar of 11% and 64% for predicting no change", "least_change_taken_as_resolved": "26%"}, "refractive index": {"bar": "missed, with an error in a change of 4.1% among films, against a bar of 3.5% and 19% for predicting no change", "least_change_taken_as_resolved": "7%"}, "dielectric constant κ": {"bar": "missed, with an error in a change of 37% (45% among films), against a bar of 15% and 90% for predicting no change", "least_change_taken_as_resolved": "57%"}, "Tauc gap": {"bar": "missed, with an error in a change of 23%, against a bar of 9% and 39% for predicting no change", "least_change_taken_as_resolved": "26%"}, "mean bond length": {"bar": "missed, with an error in a change of 2.7% among films, against a bar of 2% and 22% for predicting no change", "least_change_taken_as_resolved": "4%"}, "mean coordination number": {"bar": "missed, with an error in a change of 13% (15% among films), against a bar of 10% and 69% for predicting no change", "least_change_taken_as_resolved": "17%"}}}, "atoms_in_the_cell": {"Al": 22, "O": 63, "Si": 15}, "density_g_per_cm3": 2.704, "youngs_modulus_gpa": 92.74, "mean_coordination": 4.27, "mean_bond_length_angstrom": 1.735, "formation_energy_ev_per_atom": -3.058, "static_dielectric_constant": 6.596, "refractive_index": 1.578, "tauc_gap_ev": 6.059, "bulk_modulus_gpa": 58.355, "shear_modulus_gpa": 37.543, "electronic_dielectric_constant": 2.459, "hse06_gap_between_levels_at_gamma_ev": 6.079, "failures": [], "structure_from_the_learned_potential": {"cubic_cell_side_angstrom": 10.779, "positions_angstrom": {"Al": [[10.04, 8.878, 9.522], [5.324, 6.657, 0.233], [5.049, 4.592, 9.203], [2.665, 1.736, 4.453], [1.659, 4.108, 2.267], [2.422, 8.88, 8.746], [10.572, 6.107, 0.448], [5.856, 8.839, 2.605], [3.419, 6.935, 2.288], [4.571, 8.034, 5.182], [0.492, 3.485, 0.085], [1.286, 0.518, 10.477], [7.258, 0.901, 5.622], [2.584, 1.221, 7.394], [3.652, 1.71, 9.826], [3.243, 10.427, 1.857], [4.713, 2.988, 5.616], [7.777, 7.528, 3.886], [8.001, 10.464, 10.053], [5.392, 10.492, 8.43], [5.579, 1.18, 3.068], [0.857, 1.224, 2.495]], "O": [[8.898, 9.125, 0.157], [0.148, 3.045, 5.706], [2.389, 3.724, 0.639], [6.819, 0.506, 4.032], [5.679, 2.445, 1.857], [5.034, 2.778, 10.066], [0.678, 7.462, 1.088], [7.888, 2.675, 8.334], [10.183, 7.534, 6.878], [5.144, 6.472, 9.17], [6.737, 7.67, 10.719], [6.112, 8.316, 4.308], [10.283, 7.14, 9.35], [3.328, 4.566, 9.132], [1.024, 5.294, 10.118], [6.334, 10.589, 9.849], [2.765, 8.617, 2.149], [2.736, 5.315, 2.889], [1.788, 7.42, 8.046], [8.731, 9.67, 8.559], [6.877, 8.041, 7.715], [0.66, 9.886, 9.474], [0.36, 5.187, 7.436], [9.919, 3.495, 9.813], [0.615, 1.823, 0.801], [9.437, 7.888, 4.209], [4.429, 1.868, 4.229], [6.353, 2.422, 6.14], [8.94, 6.511, 0.901], [5.855, 4.266, 7.736], [1.841, 0.71, 5.662], [8.819, 3.338, 4.095], [3.635, 6.957, 4.167], [4.482, 4.547, 4.899], [6.66, 10.537, 7.031], [7.639, 5.822, 4.073], [3.144, 0.601, 0.317], [8.888, 1.384, 5.866], [8.069, 4.473, 6.324], [4.203, 0.951, 8.283], [2.255, 10.095, 7.462], [7.562, 8.373, 2.281], [8.688, 9.367, 6.003], [2.68, 8.705, 10.452], [0.698, 9.145, 5.36], [1.952, 1.654, 9.095], [3.454, 9.367, 5.26], [1.685, 2.789, 3.348], [3.404, 6.226, 0.518], [4.753, 7.078, 6.593], [10.119, 5.389, 4.998], [2.396, 0.504, 3.108], [5.687, 4.862, 0.237], [4.473, 8.933, 8.413], [1.087, 10.197, 1.214], [0.134, 4.587, 1.523], [1.911, 5.12, 5.374], [3.191, 2.537, 6.326], [10.36, 1.224, 3.653], [7.557, 3.115, 0.132], [4.982, 10.359, 2.313], [8.969, 1.069, 10.177], [5.077, 7.408, 1.877]], "Si": [[5.317, 7.567, 7.987], [3.219, 5.403, 4.505], [0.343, 6.725, 7.962], [9.784, 2.189, 4.803], [0.45, 4.634, 5.906], [2.052, 9.88, 5.832], [6.017, 3.243, 0.536], [1.647, 8.681, 0.916], [7.136, 3.495, 7.179], [8.611, 4.787, 4.801], [8.615, 2.589, 9.798], [2.598, 5.069, 10.443], [8.066, 7.818, 0.793], [7.765, 9.319, 7.304], [10.021, 8.46, 5.562]]}}, "structure_relaxed_by_dft": {"cubic_cell_side_angstrom": 10.75, "positions_angstrom": {"Al": [[10.006, 8.853, 9.481], [5.301, 6.654, 0.242], [5.033, 4.587, 9.188], [2.65, 1.726, 4.422], [1.64, 4.085, 2.266], [2.403, 8.865, 8.74], [10.536, 6.087, 0.463], [5.855, 8.826, 2.608], [3.394, 6.933, 2.28], [4.574, 8.013, 5.174], [0.485, 3.479, 0.076], [1.253, 0.53, 10.436], [7.241, 0.894, 5.62], [2.569, 1.239, 7.369], [3.633, 1.716, 9.806], [3.279, 10.406, 1.845], [4.7, 2.981, 5.583], [7.775, 7.501, 3.869], [7.973, 10.435, 10.031], [5.37, 10.475, 8.408], [5.588, 1.186, 3.066], [0.84, 1.14, 2.454]], "O": [[8.88, 9.098, 0.153], [0.161, 3.014, 5.693], [2.374, 3.722, 0.634], [6.819, 0.492, 4.026], [5.694, 2.461, 1.879], [5.011, 2.784, 10.059], [0.661, 7.444, 1.115], [7.869, 2.634, 8.295], [10.169, 7.502, 6.854], [5.116, 6.46, 9.159], [6.71, 7.669, 10.685], [6.116, 8.284, 4.305], [10.241, 7.116, 9.327], [3.312, 4.554, 9.102], [1.014, 5.301, 10.09], [6.308, 10.583, 9.83], [2.74, 8.627, 2.163], [2.707, 5.314, 2.878], [1.79, 7.394, 8.043], [8.695, 9.637, 8.532], [6.852, 8.001, 7.685], [0.652, 9.865, 9.437], [0.358, 5.152, 7.426], [9.9, 3.492, 9.758], [0.604, 1.83, 0.793], [9.443, 7.859, 4.168], [4.418, 1.848, 4.215], [6.334, 2.416, 6.119], [8.9, 6.476, 0.897], [5.86, 4.273, 7.735], [1.836, 0.712, 5.645], [8.801, 3.302, 4.081], [3.627, 6.953, 4.153], [4.489, 4.535, 4.851], [6.634, 10.504, 7.008], [7.629, 5.795, 4.043], [3.117, 0.599, 0.316], [8.875, 1.36, 5.87], [8.061, 4.458, 6.305], [4.187, 0.968, 8.262], [2.258, 10.076, 7.451], [7.55, 8.351, 2.276], [8.665, 9.315, 5.975], [2.643, 8.71, 10.45], [0.718, 9.11, 5.34], [1.934, 1.663, 9.072], [3.478, 9.359, 5.254], [1.669, 2.768, 3.338], [3.392, 6.225, 0.517], [4.719, 7.046, 6.58], [10.109, 5.358, 4.97], [2.401, 0.488, 3.087], [5.678, 4.867, 0.248], [4.456, 8.916, 8.404], [1.001, 10.194, 1.227], [0.124, 4.574, 1.516], [1.921, 5.111, 5.375], [3.182, 2.545, 6.301], [10.34, 1.176, 3.647], [7.545, 3.116, 0.114], [5.004, 10.346, 2.292], [8.961, 1.058, 10.143], [5.054, 7.412, 1.879]], "Si": [[5.289, 7.543, 7.971], [3.217, 5.395, 4.486], [0.346, 6.689, 7.951], [9.771, 2.152, 4.791], [0.462, 4.604, 5.893], [2.063, 9.856, 5.821], [6.014, 3.254, 0.546], [1.601, 8.686, 0.947], [7.119, 3.484, 7.16], [8.598, 4.758, 4.778], [8.599, 2.578, 9.755], [2.586, 5.068, 10.41], [8.044, 7.796, 0.786], [7.739, 9.28, 7.273], [10.011, 8.423, 5.533]]}}, "run_times": ["melt and quench on the learned potential PET-MAD-S 1.6 (with VASP's single points, to correct its pressure), 4 runs (100 atoms): 6,080 to 8,054 s each on 4 vCPUs (AMD EPYC).", "r²SCAN+rVV10 relaxation in VASP, 6 runs (100 to 103 atoms): 155 to 364 s each on 16 vCPUs (AMD EPYC).", "r²SCAN response to a field in VASP, 4 runs (100 to 103 atoms): 439 to 1,642 s each on 16 vCPUs (AMD EPYC, Intel Xeon).", "r²SCAN+rVV10 force constants in VASP, 4 runs (100 to 103 atoms): 349 to 525 s each on 16 vCPUs (AMD EPYC, Intel Xeon).", "r²SCAN+rVV10 elastic constants in VASP, 6 runs (100 to 103 atoms): 542 to 925 s each on 16 vCPUs (AMD EPYC).", "HSE06 levels in VASP, 4 runs (100 to 103 atoms): 79 to 111 s each on 16 vCPUs (AMD EPYC, Intel Xeon).", "r²SCAN optical spectrum in VASP, 4 runs (100 to 103 atoms): 299 to 485 s each on 16 vCPUs (AMD EPYC).", "melt and quench on the learned potential PET-MAD-S 1.6, 2 runs (100 to 103 atoms): 3,908 to 9,399 s each on 4 vCPUs (AMD EPYC, Intel Xeon)."]}